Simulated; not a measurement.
{"formula": "TbCu4Au", "space_group": "F-43m", "property": "electric field gradients and quadrupole couplings", "method": {"name": "r²SCAN", "program": "our DFT code", "known_error": "In our tests on 74 crystals, 83 quadrupole couplings of various elements lay typically 10% from the measured ones, and within 25% four times in five, though small ones can be far off."}, "notes": ["The gradients are for atoms at rest. Vzz is the tensor's principal value of largest size. A coupling is the size of eQVzz/h, for the isotope's tabulated quadrupole moment Q (Stone, IAEA, INDC(NDS)-0833, 2021).", "Spin–orbit coupling is left out, which can move the gradients at and beside Au. In our tests it moved some heavy elements' by next to nothing, and Bi's in Bi₂Se₃ by over half.", "In our tests on five metals of lanthanides with 4f in the core, each relaxed in both codes, our DFT code's and VASP's gradients at atoms other than the lanthanide and Pt differed by up to a quarter, and small ones and their asymmetries by more.", "Any hyperfine field from the 4f moments of Tb is left out.", "The remaining notes are on the crystal's structure and ground state.", "Tb is calculated as trivalent, with its 4f electrons held in the core, so their moment and levels are left out. Its PAW file is pslibrary's, regenerated with an added f projector that was set by agreement with VASP.", "The ground state's values with spin–orbit coupling are our DFT code's without it, plus the changes that VASP finds in r²SCAN, since our DFT code can't add it with our PAW files that hold 4f electrons in the core."], "values": {"sites": {"Tb": {"Vzz_1e21_V_per_m2": 0.0}, "Cu": {"Vzz_1e21_V_per_m2": -3.75, "asymmetry": 0.0, "Vzz_axis": "along ⟨111⟩", "isotope": "63Cu", "quadrupole_coupling_size_MHz": 19.9, "highest_NQR_line_MHz": 9.97}, "Au": {"Vzz_1e21_V_per_m2": 0.0}}}, "structure": {"cell": {"a": 7.065}, "sites": [["Tb", "4a", 0, 0, 0], ["Cu", "16e", 0.624, 0.624, 0.624], ["Au", "4c", 0.25, 0.25, 0.25]], "relaxed_in": "r²SCAN", "starting_structure": "a calculated one from the Materials Project"}, "ground_state": {"method": "r²SCAN", "program": "our DFT code", "energy_above_hull_meV_per_atom": 0, "magnetic_order_without_4f_moments": "none"}, "notes_on_the_results": {"notes": ["Among the atoms of Cu, Vzz lies along 4 different directions.", "By Löwdin's projections, Cu's d orbitals hold 9.76 electrons, and dxy + dx²−y² − (dxz + dyz)/2 − dz² is 0.00, with z along the axis of Vzz. These counts move charge from anions to cations, so they compare only between sites with like neighbours, and to about 0.03 electron. A positive imbalance makes Vzz more positive, but uneven p orbitals, which aren't counted, often outweigh it."]}, "run_times": {"this_property": ["Our DFT code, r²SCAN single point with electric field gradients, 2 runs (6 atoms): 24 s (13×13×13 k-mesh) and 38 s (17×17×17 k-mesh) on 4 vCPUs (AMD EPYC).", "Our DFT code, r²SCAN single point (6 atoms, 1,024 k-points): 11 s on 4 vCPUs (AMD EPYC).", "Together these used 4.9 vCPU-minutes."]}}